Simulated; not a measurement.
{"material": "amorphous Ta₁O₂.₁₄N₀.₂₄ on monolayer MoS₂", "family": "amorphous insulators on monolayer channels", "design": {"channel": "MoS2", "host": "Ta", "guest": null, "share": 0.3, "nitrogen": 0.1}, "what": "one periodic stack of amorphous Ta₁O₂.₁₄N₀.₂₄ and monolayer MoS₂, with two interfaces", "formula": "Mo12Ta32H8N8O72S24", "method": "A stack is periodic, with one perfect trigonal prismatic sheet of 12 formula units between the two faces of a film of the insulator. The film was melted and quenched alone by the learned potential PET-MAD, with every mass set to 25 u, and four hydrogens on each face, which extra anions balance (two H₂O in an oxide). Restraints kept it within 21 Å, the anions apart, and each hydrogen on an anion near its face. That potential, with D3's dispersion, laid the sheet on the film and set the stack's height. Then r²SCAN+rVV10 relaxed its atoms for up to about eight steps at Γ, and r²SCAN at one other k-point lined up the sheet and the film's middle by the potentials at their atoms. The insulator's edges are medians over 6 cells of the glass alone, which PET-MAD quenched and r²SCAN relaxed. They are from PBE0 with 1/ε∞ of exact exchange, in one snapshot of PET-MAD's zero-point and 300 K vibrations. The sheet is cut from the 2H crystal, as r²SCAN+rVV10 relaxes that. Its edges are the free sheet's in HSE06, each moved as spin–orbit coupling moves r²SCAN's. The code is our DFT code, but for the crystal, the spin–orbit shifts and the glass's ε∞, which are VASP's.", "check_against_measurements": {"summary": "This method failed its check, against 20 barriers for holes by photoemission on MoS₂ and WS₂ of one or more layers. A change of insulator was 1.31 eV off (root mean square), where 0.5 was allowed and predicting no change gives 1.28. The values were 1.0 eV off, and the worst, one each of TiO₂ and ZnO, 2.5 eV. Three changes of channel on silica were 0.95 eV off, against 0.57. Six conduction edges by internal photoemission were from 0.4 eV too low to 1.4 eV too high. These figures are from before hydrogen was tethered to the anions in the melt. The channel's gap, which the barrier for electrons subtracts, is unchecked, as are the density, the permittivity and the bonds.", "properties": {}}, "caveats": ["The barriers rest on the dipoles of the film's faces, which the potential and the assumed amount of hydrogen set, and the standard errors leave that out. The potential feels no long-range field, and nothing keeps a film unpolarised. So a stack's barriers are for the film's middle, between faces whose own can differ by 2 eV. An insulator that is grown on a sheet may meet it quite differently, and its screening of the sheet's gap isn't included.", "A stack has a gap if r²SCAN gives it over 0.3 eV at its one k-point. The others are averaged in, and the mean is unsound if they are the majority.", "By our own rule, a cell is partly crystallised if its cations' strongest Bragg peak is over half a perfect crystal's. Glassy ones have 0.15 to 0.4 of it, and some lie between.", "The hybrid's gaps of these glasses can miss those of real films by about 2 eV either way. Silica's is 9.9 eV against a measured 8.9 (Afanas'ev and Stesmans, 2000).", "The quick quench leaves defects in some films, such as molecules of water, or silicon with under four anions."], "this_stack": {"electron_barrier_ev": 1.313, "hole_barrier_ev": 1.376, "r2scan_gap_at_one_k_point_ev": 2.138}, "mean_of_all_stacks": {"electron_barrier_ev": 0.907, "hole_barrier_ev": 1.786, "percent_with_a_gap": 100.0}, "partly_crystallised": false, "strongest_bragg_peak_of_the_cations": 0.227, "closest_pair_across_without_hydrogen": {"atoms": "S–O", "angstrom": 2.81}, "hydrogens_on_no_anion": 0, "oxygens_with_two_or_more_hydrogens": 1, "quench_ps": 13.8, "structure_from_learned_potential": {"lattice_angstrom": [[11.0, 0.0, 0.0], [-5.5, 9.526, 0.0], [0.0, 0.0, 26.727]], "sites_fractional": [["Mo", 0.1744, 0.6573, 0.0567], ["S", 0.8424, 0.3261, 0.9991], ["S", 0.8411, 0.3248, 0.115], ["Mo", 0.342, 0.9916, 0.0563], ["S", 0.008, 0.6562, 0.9986], ["S", 0.0084, 0.6582, 0.1148], ["Mo", 0.1751, 0.1582, 0.0562], ["S", 0.8407, 0.8234, 0.9983], ["S", 0.8414, 0.8233, 0.1147], ["Mo", 0.3415, 0.4903, 0.0567], ["S", 0.0081, 0.1582, 0.9984], ["S", 0.0091, 0.1578, 0.1147], ["Mo", 0.5069, 0.8221, 0.0569], ["S", 0.1753, 0.4915, 0.9988], ["S", 0.1754, 0.4917, 0.115], ["Mo", 0.5077, 0.3242, 0.0563], ["S", 0.1749, 0.9912, 0.9981], ["S", 0.1747, 0.9915, 0.1143], ["Mo", 0.6744, 0.6567, 0.0565], ["S", 0.3415, 0.3245, 0.9982], ["S", 0.3411, 0.3239, 0.1145], ["Mo", 0.8427, 0.9901, 0.0566], ["S", 0.5078, 0.6567, 0.9985], ["S", 0.5077, 0.6564, 0.1149], ["Mo", 0.6745, 0.1583, 0.0566], ["S", 0.3414, 0.8239, 0.9986], ["S", 0.3405, 0.8245, 0.1147], ["Mo", 0.8416, 0.4914, 0.0569], ["S", 0.5088, 0.1581, 0.9981], ["S", 0.5076, 0.1586, 0.1147], ["Mo", 0.0077, 0.8234, 0.0563], ["S", 0.6752, 0.4909, 0.9984], ["S", 0.6739, 0.4906, 0.1146], ["Mo", 0.0084, 0.3249, 0.057], ["S", 0.6744, 0.9889, 0.9995], ["S", 0.6758, 0.9908, 0.114], ["O", 0.7804, 0.1806, 0.691], ["N", 0.0343, 0.4843, 0.7014], ["Ta", 0.9189, 0.5911, 0.7199], ["O", 0.0274, 0.2131, 0.6967], ["Ta", 0.2448, 0.9906, 0.4859], ["O", 0.2297, 0.2993, 0.8444], ["Ta", 0.6831, 0.5859, 0.6294], ["O", 0.1038, 0.6258, 0.6026], ["Ta", 0.578, 0.2381, 0.5527], ["Ta", 0.8721, 0.3812, 0.4562], ["N", 0.354, 0.6986, 0.7077], ["Ta", 0.417, 0.1561, 0.3623], ["O", 0.6465, 0.2191, 0.8263], ["Ta", 0.4469, 0.7513, 0.767], ["N", 0.7103, 0.0984, 0.3082], ["O", 0.2329, 0.124, 0.3422], ["O", 0.3966, 0.0744, 0.5303], ["O", 0.7601, 0.3522, 0.5887], ["Ta", 0.91, 0.5406, 0.5824], ["O", 0.3173, 0.6485, 0.3957], ["O", 0.046, 0.4146, 0.8836], ["O", 0.5748, 0.9522, 0.479], ["Ta", 0.0478, 0.2766, 0.8429], ["O", 0.5198, 0.601, 0.7584], ["O", 0.0299, 0.9772, 0.4164], ["Ta", 0.6397, 0.5232, 0.4165], ["O", 0.1066, 0.2627, 0.3818], ["O", 0.2838, 0.1952, 0.6411], ["O", 0.5558, 0.8433, 0.3932], ["Ta", 0.7691, 0.0783, 0.4979], ["O", 0.1281, 0.7502, 0.6961], ["O", 0.8295, 0.4013, 0.7557], ["O", 0.3261, 0.0856, 0.428], ["O", 0.0406, 0.4358, 0.32], ["Ta", 0.3438, 0.4271, 0.7887], ["O", 0.82, 0.6427, 0.5707], ["O", 0.9996, 0.7797, 0.8902], ["O", 0.8192, 0.9652, 0.3675], ["O", 0.7942, 0.7796, 0.8157], ["O", 0.9342, 0.4982, 0.5142], ["N", 0.8378, 0.9542, 0.4915], ["O", 0.635, 0.774, 0.2963], ["O", 0.0434, 0.8372, 0.4952], ["N", 0.695, 0.6442, 0.4791], ["Ta", 0.9533, 0.7568, 0.8216], ["O", 0.5829, 0.6194, 0.3699], ["O", 0.9666, 0.9108, 0.3102], ["O", 0.1237, 0.9314, 0.8039], ["O", 0.4369, 0.6643, 0.4927], ["Ta", 0.6635, 0.0807, 0.6353], ["O", 0.2849, 0.8357, 0.4698], ["O", 0.1133, 0.3652, 0.7781], ["O", 0.2921, 0.4088, 0.5266], ["Ta", 0.2101, 0.8768, 0.7532], ["O", 0.3423, 0.5923, 0.8124], ["O", 0.243, 0.4756, 0.6405], ["O", 0.4871, 0.3861, 0.8104], ["Ta", 0.7174, 0.733, 0.7477], ["O", 0.8313, 0.7236, 0.3967], ["Ta", 0.7869, 0.7739, 0.3308], ["O", 0.7272, 0.0816, 0.5688], ["N", 0.7992, 0.1808, 0.4277], ["N", 0.5242, 0.1432, 0.6256], ["Ta", 0.5269, 0.0115, 0.2829], ["O", 0.5369, 0.3759, 0.5422], ["O", 0.9809, 0.16, 0.2936], ["O", 0.6924, 0.2435, 0.4998], ["O", 0.7832, 0.6185, 0.3], ["O", 0.8691, 0.2104, 0.7987], ["O", 0.5465, 0.4098, 0.6539], ["O", 0.7001, 0.1454, 0.9141], ["O", 0.0493, 0.6756, 0.7865], ["Ta", 0.4439, 0.2085, 0.6747], ["O", 0.3211, 0.5119, 0.3219], ["Ta", 0.1924, 0.2948, 0.6612], ["O", 0.8007, 0.5346, 0.8401], ["O", 0.5106, 0.0491, 0.3742], ["Ta", 0.6468, 0.3694, 0.7909], ["Ta", 0.4205, 0.7891, 0.4514], ["O", 0.5531, 0.2593, 0.7344], ["Ta", 0.191, 0.6121, 0.665], ["Ta", 0.0466, 0.0732, 0.3573], ["O", 0.4198, 0.8191, 0.3032], ["O", 0.9049, 0.1104, 0.8721], ["Ta", 0.8851, 0.8258, 0.4635], ["Ta", 0.4629, 0.6908, 0.3377], ["O", 0.9213, 0.7756, 0.7381], ["Ta", 0.6956, 0.0452, 0.3775], ["O", 0.0469, 0.4659, 0.4242], ["O", 0.5381, 0.0024, 0.2136], ["O", 0.308, 0.0384, 0.714], ["O", 0.3568, 0.8666, 0.7831], ["Ta", 0.9327, 0.301, 0.7334], ["O", 0.5684, 0.61, 0.5792], ["Ta", 0.7182, 0.101, 0.8536], ["O", 0.7226, 0.546, 0.7503], ["O", 0.5406, 0.3405, 0.3713], ["O", 0.7756, 0.4569, 0.424], ["Ta", 0.5092, 0.54, 0.5138], ["O", 0.9682, 0.2567, 0.5052], ["O", 0.7099, 0.725, 0.674], ["O", 0.4405, 0.121, 0.2921], ["O", 0.5714, 0.9051, 0.8466], ["N", 0.8449, 0.56, 0.6548], ["O", 0.3062, 0.3434, 0.724], ["O", 0.0843, 0.2172, 0.5972], ["Ta", 0.1254, 0.2463, 0.5303], ["O", 0.1718, 0.1137, 0.5081], ["Ta", 0.1532, 0.4506, 0.3686], ["O", 0.4701, 0.4253, 0.4516], ["O", 0.6494, 0.8631, 0.7531], ["O", 0.5662, 0.9058, 0.6514], ["H", 0.8772, 0.1183, 0.2917], ["H", 0.5988, 0.9973, 0.1885], ["H", 0.8409, 0.5759, 0.2987], ["H", 0.0112, 0.2604, 0.2961], ["H", 0.5046, 0.8656, 0.8736], ["H", 0.8345, 0.5029, 0.8676], ["H", 0.07, 0.858, 0.9088], ["H", 0.0139, 0.4015, 0.9179]]}, "structure_after_r2scan": {"lattice_angstrom": [[11.0, 0.0, 0.0], [-5.5, 9.526, 0.0], [0.0, 0.0, 26.727]], "sites_fractional": [["Mo", 0.1982, 0.6577, 0.0572], ["S", 0.865, 0.3247, 0.999], ["S", 0.8646, 0.3245, 0.1157], ["Mo", 0.365, 0.9914, 0.0575], ["S", 0.0315, 0.6577, 0.9988], ["S", 0.0317, 0.6577, 0.1157], ["Mo", 0.1985, 0.1582, 0.0574], ["S", 0.865, 0.8248, 0.9989], ["S", 0.8653, 0.8242, 0.116], ["Mo", 0.3649, 0.4911, 0.0574], ["S", 0.0318, 0.1579, 0.999], ["S", 0.0325, 0.1584, 0.116], ["Mo", 0.5312, 0.8238, 0.0577], ["S", 0.1985, 0.491, 0.9989], ["S", 0.1982, 0.4913, 0.1158], ["Mo", 0.5314, 0.3248, 0.0575], ["S", 0.1983, 0.9912, 0.9989], ["S", 0.1982, 0.9911, 0.1158], ["Mo", 0.6985, 0.6583, 0.0574], ["S", 0.3649, 0.3247, 0.9989], ["S", 0.3648, 0.3246, 0.1159], ["Mo", 0.866, 0.9911, 0.0577], ["S", 0.5316, 0.6579, 0.999], ["S", 0.5315, 0.6574, 0.116], ["Mo", 0.6976, 0.1579, 0.0572], ["S", 0.3656, 0.8249, 0.9988], ["S", 0.364, 0.8239, 0.1158], ["Mo", 0.8651, 0.4915, 0.0573], ["S", 0.5307, 0.1583, 0.9993], ["S", 0.5313, 0.1586, 0.1158], ["Mo", 0.0314, 0.8242, 0.0573], ["S", 0.6982, 0.4915, 0.9989], ["S", 0.6985, 0.4916, 0.1158], ["Mo", 0.0318, 0.3246, 0.0575], ["S", 0.6987, 0.9899, 0.9998], ["S", 0.6988, 0.9914, 0.1155], ["O", 0.7656, 0.1701, 0.6888], ["N", 0.0151, 0.4757, 0.697], ["Ta", 0.9013, 0.5854, 0.7171], ["O", 0.0208, 0.2143, 0.6985], ["Ta", 0.2389, 0.995, 0.4841], ["O", 0.2092, 0.3066, 0.8463], ["Ta", 0.6637, 0.5772, 0.6291], ["O", 0.091, 0.6146, 0.6021], ["Ta", 0.5715, 0.2377, 0.5514], ["Ta", 0.8661, 0.3838, 0.4548], ["N", 0.3121, 0.7189, 0.7225], ["Ta", 0.4124, 0.1584, 0.3604], ["O", 0.6425, 0.2218, 0.8278], ["Ta", 0.4385, 0.757, 0.7766], ["N", 0.7067, 0.0967, 0.3103], ["O", 0.2277, 0.1242, 0.341], ["O", 0.3909, 0.0758, 0.5284], ["O", 0.7555, 0.345, 0.5874], ["Ta", 0.8975, 0.5354, 0.5818], ["O", 0.3104, 0.6485, 0.3945], ["O", 0.0052, 0.4206, 0.8806], ["O", 0.5767, 0.9607, 0.4701], ["Ta", 0.0284, 0.2885, 0.8425], ["O", 0.5059, 0.6011, 0.7597], ["O", 0.0286, 0.9787, 0.4163], ["Ta", 0.6355, 0.5254, 0.4138], ["O", 0.1064, 0.265, 0.3829], ["O", 0.2641, 0.181, 0.6536], ["O", 0.5468, 0.8383, 0.3904], ["Ta", 0.7648, 0.0809, 0.4972], ["O", 0.1023, 0.7426, 0.69], ["O", 0.8132, 0.3938, 0.7533], ["O", 0.3241, 0.0924, 0.4269], ["O", 0.0306, 0.4273, 0.3204], ["Ta", 0.3462, 0.4308, 0.7958], ["O", 0.805, 0.6361, 0.5709], ["O", 0.0125, 0.7935, 0.8824], ["O", 0.813, 0.9632, 0.3692], ["O", 0.7923, 0.7809, 0.8133], ["O", 0.9238, 0.4991, 0.5131], ["N", 0.8345, 0.9573, 0.491], ["O", 0.6296, 0.7768, 0.2945], ["O", 0.038, 0.8399, 0.4952], ["N", 0.6897, 0.6478, 0.477], ["Ta", 0.9604, 0.7669, 0.8147], ["O", 0.5772, 0.6207, 0.3675], ["O", 0.9617, 0.9146, 0.3102], ["O", 0.1307, 0.9247, 0.7916], ["O", 0.4379, 0.6739, 0.4915], ["Ta", 0.6454, 0.0699, 0.634], ["O", 0.2811, 0.8414, 0.4672], ["O", 0.0869, 0.3811, 0.779], ["O", 0.2873, 0.4156, 0.5214], ["Ta", 0.2258, 0.8504, 0.7492], ["O", 0.3421, 0.5952, 0.8205], ["O", 0.2556, 0.4929, 0.6519], ["O", 0.4869, 0.3921, 0.8178], ["Ta", 0.7037, 0.729, 0.7476], ["O", 0.8248, 0.7245, 0.3957], ["Ta", 0.7807, 0.7769, 0.3298], ["O", 0.7068, 0.0687, 0.567], ["N", 0.8006, 0.1858, 0.427], ["N", 0.5171, 0.1452, 0.6234], ["Ta", 0.5245, 0.0138, 0.2835], ["O", 0.5335, 0.3775, 0.5406], ["O", 0.9746, 0.1627, 0.2961], ["O", 0.6878, 0.2447, 0.4981], ["O", 0.7806, 0.6245, 0.2977], ["O", 0.8514, 0.1938, 0.7966], ["O", 0.5247, 0.4013, 0.653], ["O", 0.676, 0.1307, 0.9155], ["O", 0.043, 0.6676, 0.7813], ["Ta", 0.4341, 0.1968, 0.6767], ["O", 0.3126, 0.5124, 0.321], ["Ta", 0.1919, 0.3025, 0.6677], ["O", 0.8045, 0.5367, 0.8357], ["O", 0.501, 0.0448, 0.3723], ["Ta", 0.6421, 0.3718, 0.793], ["Ta", 0.4137, 0.7907, 0.4484], ["O", 0.5356, 0.2602, 0.7373], ["Ta", 0.176, 0.614, 0.6666], ["Ta", 0.0426, 0.0752, 0.3571], ["O", 0.4109, 0.8191, 0.3012], ["O", 0.8934, 0.1222, 0.875], ["Ta", 0.8807, 0.8278, 0.4626], ["Ta", 0.4564, 0.6924, 0.3352], ["O", 0.9033, 0.7664, 0.7357], ["Ta", 0.6891, 0.0434, 0.3794], ["O", 0.043, 0.4684, 0.4244], ["O", 0.5477, 0.0063, 0.2146], ["O", 0.3282, 0.0116, 0.7093], ["O", 0.3635, 0.8739, 0.7988], ["Ta", 0.9151, 0.2957, 0.7326], ["O", 0.5529, 0.6048, 0.5782], ["Ta", 0.7048, 0.0947, 0.8552], ["O", 0.7052, 0.5404, 0.7486], ["O", 0.5353, 0.3435, 0.3694], ["O", 0.7716, 0.459, 0.4214], ["Ta", 0.5053, 0.5448, 0.5112], ["O", 0.9598, 0.2546, 0.5079], ["O", 0.6914, 0.7176, 0.6735], ["O", 0.4404, 0.1261, 0.2905], ["O", 0.5735, 0.8914, 0.8493], ["N", 0.8222, 0.5472, 0.6534], ["O", 0.2943, 0.3453, 0.7328], ["O", 0.1053, 0.2443, 0.5993], ["Ta", 0.1244, 0.2531, 0.5311], ["O", 0.1689, 0.1183, 0.5098], ["Ta", 0.1476, 0.4502, 0.3685], ["O", 0.4676, 0.428, 0.4502], ["O", 0.6332, 0.86, 0.7537], ["O", 0.5347, 0.8969, 0.6513], ["H", 0.8699, 0.1199, 0.2938], ["H", 0.617, 0.0042, 0.1929], ["H", 0.8413, 0.5862, 0.2928], ["H", 0.0032, 0.2635, 0.299], ["H", 0.5158, 0.8511, 0.8788], ["H", 0.859, 0.506, 0.8551], ["H", 0.0931, 0.851, 0.9027], ["H", 0.9684, 0.3962, 0.9144]]}, "definitions": "The barrier for holes is the channel's valence edge less the insulator's, and that for electrons is the insulator's conduction edge less the channel's. By our own rule, the glass's valence edge passes over one filled level for every 20 anions, which in oxides usually puts it 0.2 to 0.7 eV under the highest, and with nitrogen can put it further. Its conduction edge passes over up to as many empty levels that are spread over fewer than ten atoms.", "run_times": ["r²SCAN and HSE06 on the channel in our DFT code, 2 runs (3 to 12 atoms): 8 to 30 s each on 16 vCPUs (AMD EPYC, Intel Xeon).", "melt, quench and vibrations of the glass with PET-MAD, 6 runs (98 atoms): 808 to 2,066 s each on 4 vCPUs (AMD EPYC, Intel Xeon).", "r²SCAN relaxation of the glass in our DFT code, 6 runs (98 atoms): 106 to 384 s each on 16 vCPUs (AMD EPYC).", "levels of the glass in our DFT code, once with HSE06 and twice with dielectric-dependent PBE0, 6 runs (98 atoms): 179 to 394 s each on 16 vCPUs (AMD EPYC).", "melt and quench of the film with PET-MAD, 16 runs (120 atoms): 1,098 to 4,220 s each on 4 vCPUs (AMD EPYC, Intel Xeon).", "relaxation of the sheet on the film with PET-MAD and D3, 16 runs (156 atoms): 363 to 611 s each on 4 vCPUs (AMD EPYC, Intel Xeon).", "r²SCAN+rVV10 relaxation of the stack in our DFT code, 16 runs (156 atoms): 63 to 130 s each on 16 vCPUs (AMD EPYC, Intel Xeon)."]}